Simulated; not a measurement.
{"formula": "Ba3SbBO3", "space_group": "P6_3/mmc", "property": "large polarons", "method": {"name": "r²SCAN+rVV10, by Fröhlich's model and Feynman's solution of it, from the band masses, the Born charges and the vibrations at Γ, with the response to a field in r²SCAN", "program": "dft", "known_error": "In our tests on six simple semiconductors and halides, the electrons' coupling lay within 20% of the value that follows from measurements in five (listed by Devreese, arXiv:cond-mat/0004497) and was half of it in CuCl (whose measured phonon we took from memory), and holes, edges of d or f bands and compounds of Pb, Bi or Po weren't tested."}, "notes": ["Spin–orbit coupling is left out. Where an edge is made of the levels of Sb, other than s levels, it can change that carrier's mass severalfold, and the other values change with the mass.", "Masses are in electron masses, at the polar phonons' energy from each band edge, and α is the Fröhlich coupling. The model leaves out short-range forces, which can trap a carrier whatever its α.", "The remaining notes are on the crystal's structure and ground state.", "The gap in r²SCAN+rVV10 is typically 20 to 30% too narrow, by our tests."], "structure": {"cell": {"a": 5.571, "c": 14.535}, "sites": [["Ba", "2b", 0, 0, 0.25], ["Ba", "4f", "1/3", "2/3", 0.6094], ["Sb", "2a", 0, 0, 0], ["B", "2c", "1/3", "2/3", 0.25], ["O", "6h", 0.4774, 0.9548, 0.25]], "relaxed_in": "r²SCAN+rVV10", "starting_structure": "a calculated one, made by putting other elements into a structure from the Materials Project or the Crystallography Open Database and relaxing it with the learned potential PET-OMat"}, "values": {"electron_frohlich_coupling": 2.71, "electron_polaron_binding_meV": 89, "electron_polaron_mass_m_e": 2.1, "hole_frohlich_coupling": 2.8, "hole_polaron_binding_meV": 93, "hole_polaron_mass_m_e": 1.8, "mean_longitudinal_polar_phonon_meV": 31}, "ground_state": {"method": "r²SCAN+rVV10", "program": "dft", "energy_above_hull_meV_per_atom": 0, "magnetic_order": "none"}, "notes_on_the_results": {"notes": ["ε∞ is 5.00 and ε₀ is 12.6, and 1/ε∞ − 1/ε₀, as a mean over directions, is 0.121. The longitudinal polar modes that screen most lie between 15 and 31 meV.", "Electrons, at Γ: the conductivity mass is 1.1, and α uses ⟨√m⟩² = 1.1, over 2 bands. Summed over the polar modes, α is 2.71, and with a mean phonon of 32 meV the length √(ħ/2mω) is 10.5 Å. The polaron is bound by 89.0 meV, and its mass is 2.1. With the band's anisotropy, the coupling adds to the polaron's mass, to first order, as α = 3.34 would in a round band. The bands' mixing, which is left out, would make the polaron heavier. By direction and band, the masses run from about 0.51 to 3.2 or more, so one mass stands for them only roughly. Another valley at M, 0.07 eV further from the gap, is left out.", "Holes, at K: the conductivity mass is 0.69, and α uses ⟨√m⟩² = 1.2. Summed over the polar modes, α is 2.80, and with a mean phonon of 32 meV the length √(ħ/2mω) is 10.1 Å. The polaron is bound by 92.8 meV, and its mass is 1.8. With the band's anisotropy, the coupling adds to the polaron's mass, to first order, as α = 4.52 would in a round band. By direction and band, the masses run from about 0.25 to 4.2 or more, so one mass stands for them only roughly. At 0.38 Å⁻¹ from this edge the band is still within 0.04 eV of it, where even the heaviest fitted mass would put it 0.13 eV away. So the band is flatter along that way than the model takes it to be, or has another valley there, and these carriers' values are rough.", "Each band within 0.12 eV of an edge is calculated out to 0.4 Å⁻¹ from it, and interpolated smoothly between the calculated directions. The conductivity mass is from the carriers' mean squared speed in those bands, by Boltzmann's weights. Their kT is set to two fifths of the phonons' energy, so that a parabolic band's current would be carried at that energy.", "For the coupling and the range of masses, a band is taken as a parabola in each direction, which understates α and the polaron's mass where it flattens further out. Where it doesn't reach the phonons' energy, the parabola is fitted where it comes nearest to that, and is rough. In the coupling, a split-off band counts by its Boltzmann factor at 300 K, or is left out if it's over 0.04 eV away and flat in some direction. A polaron's mass is the conductivity mass times the factor that Feynman's whole solution gives for the ellipsoid that best fits its band."]}, "run_times": {"this_property": ["r²SCAN+rVV10 finite-difference Γ-point phonons with their ground state (16 atoms, 50 k-points): 81 s on 16 vCPUs (Intel Xeon).", "r²SCAN DFPT permittivity and Born charges with their ground state (16 atoms, 50 k-points, further k-points of its own for the field's response): 1.9 min on 4 vCPUs (Intel Xeon 6975P-C).", "r²SCAN+rVV10 single point with band energies, 2 runs (16 atoms, 32 k-points): 10 s (bands at 57 k-points) and 13 s (bands at 42 k-points) on 16 vCPUs (Intel Xeon).", "r²SCAN+rVV10 single point with band energies, 5 runs (16 atoms, 32 k-points): from 8 s (bands at 1 k-point) to 16 s (bands at 14 k-points) on 4 vCPUs (Intel Xeon), summing to 58 s.", "Together these used 39 vCPU-minutes."]}}